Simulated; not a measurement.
{"series": "HfO2 with n Si on cation sites and n Ce on cation sites, in a cell of 32 formula units, stress-free", "what_changes": "the number n", "about": "These values are gathered from the members' own records, and the series may have further members that aren't given here. A pair of members is compared in the methods that have both. The methods disagree on it if two put it in opposite orders, each by more than any stated margin, and it's otherwise too close to tell if one is within that margin. Signs are counted likewise. A percentage is null where the mean size is within the margin. Agreement between methods doesn't show that they're right.", "quantities": [{"quantity": "the monoclinic (P2₁/c) phase's energy over the polar phase's, in meV per formula unit", "methods_and_checks": ["DFT, from structures that the learned potential PET-MAD proposed. Each semilocal functional has its own relaxations, and any other method is a single point on those of r²SCAN+rVV10. The nearest checks against measurements follow, for r²SCAN+rVV10. The tetragonal phase's energy over the monoclinic's at 0 K, against the heats of that change in hot HfO2 and ZrO2: 28% too high on 2 values (mark 30%); the change is 98% off. This missed our marks. Whether the dopants with which one lab found a high remanent polarisation (Y, La, Sr, Ba, Nd, Sm and Er) favour polar over monoclinic HfO2, at 6.25%, more than those with a low one (Al, Ga, In, Mg, Co and Ni): 42 of 42 pairs go the right way. This met our marks. The order within either group wasn't tested. Which way HfO2's phases move with more Y, Sr, Ba, Mg or Ce, against experiment: 5 of 6 go the right way. This met our marks. The wrong one is Mg's."], "members": [{"member": "n = 0 (Hf32O64)", "r²SCAN+rVV10": -44.2, "r²SCAN": -61.7, "PBEsol": -60.8, "LDA": -49.6, "HSE06": -69.3, "RPA@r²SCAN": -45.1}, {"member": "n = 1 (Hf30SiCeO64)", "r²SCAN+rVV10": -35.8, "r²SCAN": -53.9, "PBEsol": -51.8, "LDA": -40.4, "HSE06": -64.6}, {"member": "n = 2 (Hf28Si2Ce2O64)", "note": "The polar phase isn't kept in r²SCAN.", "r²SCAN+rVV10": -35.5, "PBEsol": -49.6, "LDA": -38.0, "HSE06": -61.3}], "agreement": {"margin": 2.0, "all methods": {"on_each_member's_sign": {"agree": 3, "disagree": 0}, "on_each_pair's_order": {"agree": 2, "disagree": 0, "too_close_to_tell": 1}}, "PBEsol against r²SCAN+rVV10": {"on_each_member's_sign": {"agree": 3, "disagree": 0}, "on_each_pair's_order": {"agree": 2, "disagree": 0, "too_close_to_tell": 1}, "mean_difference": -15.6, "mean_absolute_difference_as_percent_of_the_mean_size": 40.4, "mean_absolute_difference_in_changes_between_members_as_percent_of_their_mean_size": 28.7}, "LDA against r²SCAN+rVV10": {"on_each_member's_sign": {"agree": 3, "disagree": 0}, "on_each_pair's_order": {"agree": 2, "disagree": 0, "too_close_to_tell": 1}, "mean_difference": -4.17, "mean_absolute_difference_as_percent_of_the_mean_size": 10.8, "mean_absolute_difference_in_changes_between_members_as_percent_of_their_mean_size": 33.3}, "HSE06 against r²SCAN+rVV10": {"on_each_member's_sign": {"agree": 3, "disagree": 0}, "on_each_pair's_order": {"agree": 2, "disagree": 0, "too_close_to_tell": 1}, "mean_difference": -26.6, "mean_absolute_difference_as_percent_of_the_mean_size": 69.0, "mean_absolute_difference_in_changes_between_members_as_percent_of_their_mean_size": 42.5}, "r²SCAN against r²SCAN+rVV10": {"on_each_member's_sign": {"agree": 2, "disagree": 0}, "on_each_pair's_order": {"agree": 1, "disagree": 0}, "mean_difference": -17.8, "mean_absolute_difference_as_percent_of_the_mean_size": 44.5, "mean_absolute_difference_in_changes_between_members_as_percent_of_their_mean_size": 7.1}}}, {"quantity": "the tetragonal (P4₂/nmc) phase's energy over the polar phase's, in meV per formula unit", "methods_and_checks": ["DFT, from structures that the learned potential PET-MAD proposed. Each semilocal functional has its own relaxations, and any other method is a single point on those of r²SCAN+rVV10. The nearest checks against measurements follow, for r²SCAN+rVV10. The tetragonal phase's energy over the monoclinic's at 0 K, against the heats of that change in hot HfO2 and ZrO2: 28% too high on 2 values (mark 30%); the change is 98% off. This missed our marks. Whether the dopants with which one lab found a high remanent polarisation (Y, La, Sr, Ba, Nd, Sm and Er) favour polar over monoclinic HfO2, at 6.25%, more than those with a low one (Al, Ga, In, Mg, Co and Ni): 42 of 42 pairs go the right way. This met our marks. The order within either group wasn't tested. Which way HfO2's phases move with more Y, Sr, Ba, Mg or Ce, against experiment: 5 of 6 go the right way. This met our marks. The wrong one is Mg's."], "members": [{"member": "n = 0 (Hf32O64)", "r²SCAN+rVV10": 81.3, "r²SCAN": 82.7, "PBEsol": 75.3, "LDA": 68.3, "HSE06": 77.2, "RPA@r²SCAN": 74.4}, {"member": "n = 1 (Hf30SiCeO64)", "note": "Its own record lists a doubt. The cell that is listed as tetragonal is so only on average. It has distorted with the cell's own period, and only 40% of the Hf and Zr that could have eight bonds keep them. An undistorted tetragonal phase would lie higher.", "r²SCAN+rVV10": 6.3, "r²SCAN": 4.4, "PBEsol": 7.9, "LDA": 6.5, "HSE06": 0.7}, {"member": "n = 2 (Hf28Si2Ce2O64)", "note": "The polar phase isn't kept in r²SCAN. Its own record lists a doubt. The cell that is listed as tetragonal is so only on average. It has distorted with the cell's own period, and only 46% of the Hf and Zr that could have eight bonds keep them. An undistorted tetragonal phase would lie higher.", "r²SCAN+rVV10": -58.6, "PBEsol": -48.9, "LDA": -56.2, "HSE06": -59.3}], "agreement": {"margin": 2.0, "all methods": {"on_each_member's_sign": {"agree": 2, "disagree": 0, "too_close_to_tell": 1}, "on_each_pair's_order": {"agree": 3, "disagree": 0}}, "PBEsol against r²SCAN+rVV10": {"on_each_member's_sign": {"agree": 3, "disagree": 0}, "on_each_pair's_order": {"agree": 3, "disagree": 0}, "mean_difference": 1.77, "mean_absolute_difference_as_percent_of_the_mean_size": 11.8, "mean_absolute_difference_in_changes_between_members_as_percent_of_their_mean_size": 11.2}, "LDA against r²SCAN+rVV10": {"on_each_member's_sign": {"agree": 3, "disagree": 0}, "on_each_pair's_order": {"agree": 3, "disagree": 0}, "mean_difference": -3.47, "mean_absolute_difference_as_percent_of_the_mean_size": 10.7, "mean_absolute_difference_in_changes_between_members_as_percent_of_their_mean_size": 11.0}, "HSE06 against r²SCAN+rVV10": {"on_each_member's_sign": {"agree": 2, "disagree": 0, "too_close_to_tell": 1}, "on_each_pair's_order": {"agree": 3, "disagree": 0}, "mean_difference": -3.47, "mean_absolute_difference_as_percent_of_the_mean_size": 7.1, "mean_absolute_difference_in_changes_between_members_as_percent_of_their_mean_size": 3.5}, "r²SCAN against r²SCAN+rVV10": {"on_each_member's_sign": {"agree": 2, "disagree": 0}, "on_each_pair's_order": {"agree": 1, "disagree": 0}, "mean_difference": -0.25, "mean_absolute_difference_as_percent_of_the_mean_size": 3.8, "mean_absolute_difference_in_changes_between_members_as_percent_of_their_mean_size": 4.4}}}, {"quantity": "the polar phase's gap, in eV", "methods_and_checks": ["DFT, from structures that the learned potential PET-MAD proposed. Each semilocal functional has its own relaxations, and any other method is a single point on those of r²SCAN+rVV10. The gap counts a defect's level. The nearest checks against measurements follow. The HSE06 gap, against a film of Hf0.5Zr0.5O2: 6% too high on 1 value (mark 10%). This met our marks."], "members": [{"member": "n = 0 (Hf32O64)", "r²SCAN+rVV10": 4.98, "r²SCAN": 4.98, "PBEsol": 4.38, "LDA": 4.37, "HSE06": 6.14, "G₀W₀@r²SCAN": 6.47}, {"member": "n = 1 (Hf30SiCeO64)", "r²SCAN+rVV10": 2.33, "r²SCAN": 2.3, "PBEsol": 2.04, "LDA": 2.1, "HSE06": 3.97}, {"member": "n = 2 (Hf28Si2Ce2O64)", "note": "The polar phase isn't kept in r²SCAN.", "r²SCAN+rVV10": 2.53, "PBEsol": 2.22, "LDA": 2.29, "HSE06": 4.15}], "agreement": {"margin": 0.03, "all methods": {"on_each_member's_sign": {"agree": 3, "disagree": 0}, "on_each_pair's_order": {"agree": 3, "disagree": 0}}, "PBEsol against r²SCAN+rVV10": {"on_each_member's_sign": {"agree": 3, "disagree": 0}, "on_each_pair's_order": {"agree": 3, "disagree": 0}, "mean_difference": -0.4, "mean_absolute_difference_as_percent_of_the_mean_size": 12.2, "mean_absolute_difference_in_changes_between_members_as_percent_of_their_mean_size": 11.7}, "LDA against r²SCAN+rVV10": {"on_each_member's_sign": {"agree": 3, "disagree": 0}, "on_each_pair's_order": {"agree": 3, "disagree": 0}, "mean_difference": -0.36, "mean_absolute_difference_as_percent_of_the_mean_size": 11.0, "mean_absolute_difference_in_changes_between_members_as_percent_of_their_mean_size": 14.3}, "HSE06 against r²SCAN+rVV10": {"on_each_member's_sign": {"agree": 3, "disagree": 0}, "on_each_pair's_order": {"agree": 3, "disagree": 0}, "mean_difference": 1.47, "mean_absolute_difference_as_percent_of_the_mean_size": 44.9, "mean_absolute_difference_in_changes_between_members_as_percent_of_their_mean_size": 18.1}, "r²SCAN against r²SCAN+rVV10": {"on_each_member's_sign": {"agree": 2, "disagree": 0}, "on_each_pair's_order": {"agree": 1, "disagree": 0}, "mean_difference": -0.015, "mean_absolute_difference_as_percent_of_the_mean_size": 0.4, "mean_absolute_difference_in_changes_between_members_as_percent_of_their_mean_size": 1.1}}}, {"quantity": "the barrier to uniform reversal by the tetragonal structure, in meV per formula unit", "methods_and_checks": ["DFT, from structures that the learned potential PET-MAD proposed. Each semilocal functional has its own relaxations, and any other method is a single point on those of r²SCAN+rVV10. A barrier is its top over the starting state, so it leaves out the larger climb from any lower structure on the way. Barriers have no measured values. The nearest checks against measurements follow, for r²SCAN+rVV10. The steepest slope of a uniform reversal's energy against its polarisation, on the route where it's least, against the coercive fields along c of (111) HfO2 films with Ce, Y or Zr: 7.7 times as large on 5 values (mark 50%). This missed our marks. Films switch by nuclei and moving walls."], "members": [{"member": "n = 0 (Hf32O64)", "r²SCAN+rVV10": 85.6, "r²SCAN": 84.6, "PBEsol": 79.8, "LDA": 78.9, "HSE06": 80.2, "RPA@r²SCAN": 83.9}, {"member": "n = 1 (Hf30SiCeO64)", "r²SCAN+rVV10": 38.9, "r²SCAN": 34.3, "PBEsol": 41.1, "LDA": 44.4, "HSE06": 32.1}, {"member": "n = 2 (Hf28Si2Ce2O64)", "note": "No value, as the reversed state relaxed to a structure nearer to the tetragonal phase."}], "agreement": {"margin": 2.0, "all methods": {"on_each_member's_sign": {"agree": 2, "disagree": 0}, "on_each_pair's_order": {"agree": 1, "disagree": 0}}, "r²SCAN against r²SCAN+rVV10": {"on_each_member's_sign": {"agree": 2, "disagree": 0}, "on_each_pair's_order": {"agree": 1, "disagree": 0}, "mean_difference": -2.8, "mean_absolute_difference_as_percent_of_the_mean_size": 4.5, "mean_absolute_difference_in_changes_between_members_as_percent_of_their_mean_size": 7.7}, "PBEsol against r²SCAN+rVV10": {"on_each_member's_sign": {"agree": 2, "disagree": 0}, "on_each_pair's_order": {"agree": 1, "disagree": 0}, "mean_difference": -1.8, "mean_absolute_difference_as_percent_of_the_mean_size": 6.4, "mean_absolute_difference_in_changes_between_members_as_percent_of_their_mean_size": 17.1}, "LDA against r²SCAN+rVV10": {"on_each_member's_sign": {"agree": 2, "disagree": 0}, "on_each_pair's_order": {"agree": 1, "disagree": 0}, "mean_difference": -0.6, "mean_absolute_difference_as_percent_of_the_mean_size": 9.8, "mean_absolute_difference_in_changes_between_members_as_percent_of_their_mean_size": 26.1}, "HSE06 against r²SCAN+rVV10": {"on_each_member's_sign": {"agree": 2, "disagree": 0}, "on_each_pair's_order": {"agree": 1, "disagree": 0}, "mean_difference": -6.1, "mean_absolute_difference_as_percent_of_the_mean_size": 9.8, "mean_absolute_difference_in_changes_between_members_as_percent_of_their_mean_size": 3.0}}}, {"quantity": "the barrier to uniform reversal across the cation planes, in meV per formula unit", "methods_and_checks": ["DFT, from structures that the learned potential PET-MAD proposed. Each semilocal functional has its own relaxations, and any other method is a single point on those of r²SCAN+rVV10. A barrier is its top over the starting state, so it leaves out the larger climb from any lower structure on the way. Barriers have no measured values. The nearest checks against measurements follow, for r²SCAN+rVV10. The steepest slope of a uniform reversal's energy against its polarisation, on the route where it's least, against the coercive fields along c of (111) HfO2 films with Ce, Y or Zr: 7.7 times as large on 5 values (mark 50%). This missed our marks. Films switch by nuclei and moving walls."], "members": [{"member": "n = 0 (Hf32O64)", "r²SCAN+rVV10": 167.7, "r²SCAN": 182.0, "PBEsol": 170.5, "LDA": 166.2, "HSE06": 200.1, "RPA@r²SCAN": 180.2}, {"member": "n = 1 (Hf30SiCeO64)", "r²SCAN+rVV10": 172.7, "r²SCAN": 184.0, "PBEsol": 171.3, "LDA": 164.7, "HSE06": 200.6}, {"member": "n = 2 (Hf28Si2Ce2O64)", "note": "No value, as the reversed state relaxed to a structure nearer to the tetragonal phase."}], "agreement": {"margin": 2.0, "all methods": {"on_each_member's_sign": {"agree": 2, "disagree": 0}, "on_each_pair's_order": {"agree": 0, "disagree": 0, "too_close_to_tell": 1}}, "r²SCAN against r²SCAN+rVV10": {"on_each_member's_sign": {"agree": 2, "disagree": 0}, "on_each_pair's_order": {"agree": 0, "disagree": 0, "too_close_to_tell": 1}, "mean_difference": 12.8, "mean_absolute_difference_as_percent_of_the_mean_size": 7.5, "mean_absolute_difference_in_changes_between_members_as_percent_of_their_mean_size": 60.0}, "PBEsol against r²SCAN+rVV10": {"on_each_member's_sign": {"agree": 2, "disagree": 0}, "on_each_pair's_order": {"agree": 0, "disagree": 0, "too_close_to_tell": 1}, "mean_difference": 0.7, "mean_absolute_difference_as_percent_of_the_mean_size": 1.2, "mean_absolute_difference_in_changes_between_members_as_percent_of_their_mean_size": 84.0}, "LDA against r²SCAN+rVV10": {"on_each_member's_sign": {"agree": 2, "disagree": 0}, "on_each_pair's_order": {"agree": 0, "disagree": 0, "too_close_to_tell": 1}, "mean_difference": -4.75, "mean_absolute_difference_as_percent_of_the_mean_size": 2.8, "mean_absolute_difference_in_changes_between_members_as_percent_of_their_mean_size": 130.0}, "HSE06 against r²SCAN+rVV10": {"on_each_member's_sign": {"agree": 2, "disagree": 0}, "on_each_pair's_order": {"agree": 0, "disagree": 0, "too_close_to_tell": 1}, "mean_difference": 30.2, "mean_absolute_difference_as_percent_of_the_mean_size": 17.7, "mean_absolute_difference_in_changes_between_members_as_percent_of_their_mean_size": 90.0}}}, {"quantity": "the barrier on the lowest free path found, in meV per formula unit", "methods_and_checks": ["DFT, from structures that the learned potential PET-MAD proposed. Each semilocal functional has its own relaxations, and any other method is a single point on those of r²SCAN+rVV10. A barrier is its top over the starting state, so it leaves out the larger climb from any lower structure on the way. On a free path the rows of atoms needn't reverse in step, so its barrier depends on the cell's size. The main method is r²SCAN+rVV10. The other methods have only the saddle that is highest in the main one. Barriers have no measured values. The nearest checks against measurements follow, for r²SCAN+rVV10. The steepest slope of a uniform reversal's energy against its polarisation, on the route where it's least, against the coercive fields along c of (111) HfO2 films with Ce, Y or Zr: 7.7 times as large on 5 values (mark 50%). This missed our marks. Films switch by nuclei and moving walls."], "members": [{"member": "n = 0 (Hf32O64)", "r²SCAN+rVV10": 60.9, "r²SCAN": 65.4, "PBEsol": 60.0, "LDA": 59.7}, {"member": "n = 1 (Hf30SiCeO64)", "note": "Its own record lists a doubt. The free path's top lies at 0.45 eV a cell in PET-MAD and 0.83 in r²SCAN+rVV10, where an atom has moved 0.23 Å from the path. So the search is a poor guide here, and it wasn't tested that this saddle still joins the two states.", "r²SCAN+rVV10": 25.8, "r²SCAN": 22.7, "PBEsol": 28.3, "LDA": 29.1, "HSE06": 19.8}, {"member": "n = 2 (Hf28Si2Ce2O64)", "note": "No value, for a reason that its own record gives."}]}, {"quantity": "the polarisation that reverses by the tetragonal structure, in μC/cm²", "methods_and_checks": ["DFT, from structures that the learned potential PET-MAD proposed. Each semilocal functional has its own relaxations, and any other method is a single point on those of r²SCAN+rVV10. The nearest checks against measurements follow, for r²SCAN+rVV10. The polarisation by the tetragonal route, against spontaneous ones inferred from Y-doped HfO2 films: 12% off on 3 values (mark 20%). This met our marks. That polarisation, against √3 times the remanent one of (111) HfO2 films with Ce, Y or Zr: 2.1 times as large on 5 values (mark 20%); the changes are 46% off; 2 of 2 go the right way. This missed our marks. A remanent value counts only the part of a film that is polar and switches."], "members": [{"member": "n = 0 (Hf32O64)", "r²SCAN+rVV10": 53.9, "r²SCAN": 52.2, "PBEsol": 54.4, "LDA": 56.9}, {"member": "n = 1 (Hf30SiCeO64)", "r²SCAN+rVV10": 48.8, "r²SCAN": 46.6, "PBEsol": 49.1, "LDA": 51.6}, {"member": "n = 2 (Hf28Si2Ce2O64)", "note": "No value, as the reversed state relaxed to a structure nearer to the tetragonal phase."}], "agreement": {"margin": 0.3, "all methods": {"on_each_member's_sign": {"agree": 2, "disagree": 0}, "on_each_pair's_order": {"agree": 1, "disagree": 0}}, "r²SCAN against r²SCAN+rVV10": {"on_each_member's_sign": {"agree": 2, "disagree": 0}, "on_each_pair's_order": {"agree": 1, "disagree": 0}, "mean_difference": -1.95, "mean_absolute_difference_as_percent_of_the_mean_size": 3.8, "mean_absolute_difference_in_changes_between_members_as_percent_of_their_mean_size": 9.8}, "PBEsol against r²SCAN+rVV10": {"on_each_member's_sign": {"agree": 2, "disagree": 0}, "on_each_pair's_order": {"agree": 1, "disagree": 0}, "mean_difference": 0.4, "mean_absolute_difference_as_percent_of_the_mean_size": 0.8, "mean_absolute_difference_in_changes_between_members_as_percent_of_their_mean_size": 3.9}, "LDA against r²SCAN+rVV10": {"on_each_member's_sign": {"agree": 2, "disagree": 0}, "on_each_pair's_order": {"agree": 1, "disagree": 0}, "mean_difference": 2.9, "mean_absolute_difference_as_percent_of_the_mean_size": 5.6, "mean_absolute_difference_in_changes_between_members_as_percent_of_their_mean_size": 3.9}}}, {"quantity": "the polarisation that reverses across the cation planes, in μC/cm²", "methods_and_checks": ["DFT, from structures that the learned potential PET-MAD proposed. Each semilocal functional has its own relaxations, and any other method is a single point on those of r²SCAN+rVV10. The nearest checks against measurements follow, for r²SCAN+rVV10. The polarisation by the tetragonal route, against spontaneous ones inferred from Y-doped HfO2 films: 12% off on 3 values (mark 20%). This met our marks. That polarisation, against √3 times the remanent one of (111) HfO2 films with Ce, Y or Zr: 2.1 times as large on 5 values (mark 20%); the changes are 46% off; 2 of 2 go the right way. This missed our marks. A remanent value counts only the part of a film that is polar and switches."], "members": [{"member": "n = 0 (Hf32O64)", "r²SCAN+rVV10": 68.2, "r²SCAN": 69.3, "PBEsol": 67.7, "LDA": 67.4}, {"member": "n = 1 (Hf30SiCeO64)", "r²SCAN+rVV10": 73.9, "r²SCAN": 75.5, "PBEsol": 73.5, "LDA": 72.8}, {"member": "n = 2 (Hf28Si2Ce2O64)", "note": "No value, as the reversed state relaxed to a structure nearer to the tetragonal phase."}], "agreement": {"margin": 0.3, "all methods": {"on_each_member's_sign": {"agree": 2, "disagree": 0}, "on_each_pair's_order": {"agree": 1, "disagree": 0}}, "r²SCAN against r²SCAN+rVV10": {"on_each_member's_sign": {"agree": 2, "disagree": 0}, "on_each_pair's_order": {"agree": 1, "disagree": 0}, "mean_difference": 1.35, "mean_absolute_difference_as_percent_of_the_mean_size": 1.9, "mean_absolute_difference_in_changes_between_members_as_percent_of_their_mean_size": 8.8}, "PBEsol against r²SCAN+rVV10": {"on_each_member's_sign": {"agree": 2, "disagree": 0}, "on_each_pair's_order": {"agree": 1, "disagree": 0}, "mean_difference": -0.45, "mean_absolute_difference_as_percent_of_the_mean_size": 0.6, "mean_absolute_difference_in_changes_between_members_as_percent_of_their_mean_size": 1.8}, "LDA against r²SCAN+rVV10": {"on_each_member's_sign": {"agree": 2, "disagree": 0}, "on_each_pair's_order": {"agree": 1, "disagree": 0}, "mean_difference": -0.95, "mean_absolute_difference_as_percent_of_the_mean_size": 1.3, "mean_absolute_difference_in_changes_between_members_as_percent_of_their_mean_size": 5.3}}}]}